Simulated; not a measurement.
{"formula": "C3H18ClLaNO13P3", "space_group": "Cc", "property": "orbital make-up of the electronic states", "method": {"name": "r²SCAN+rVV10, with Löwdin's projections of the states", "program": "our DFT code", "known_error": "In our tests on 61 crystals, our DFT code and VASP agreed within 0.05 eV on a centre and 1 point on a share nine times in ten, but another choice of orbitals often changes a share by 10 to 60% of itself, and typically moves a centre by 0.1 eV, or by 0.3 for an early metal's d and 0.7 for a metal's p."}, "notes": ["Our DFT code projects the states on free atoms' orbitals, made orthogonal by Löwdin's method, and our own script averages over energy, so counts and shares are approximate.", "A shell's centre is the mean energy of the middle 80% of its filled states, over all its element's atoms, and its marks are the means around their 10% and 90% points. Its count includes its share of the bonds, so a formally empty shell has one too.", "What a shell has below the lowest energy that is counted, as in the 2s bands of N, O and F, is left out, so its count can be short.", "Energies are from the valence-band top, and states are counted down to −12 eV. A shell may have gaps between its marks, so its centre is a mean and needn't be a level. Weight in a distant band can pull a mark far out, and the centre too.", "The shares of the highest filled and the lowest empty state are means over any states that are degenerate with them. Those within 0.3 eV can differ, since a flatter band nearby can outweigh that state.", "The rest of the states lies in shells that aren't named, such as most elements' outer s, or in no orbital, as between the atoms. At the lowest empty state it is so large that the named shells are a poor description. Most metals' empty p shells aren't projected on, so their neighbours' counts and shares take in part of that weight.", "The d shell of La is wide enough to take in part of the neighbours' states, so its weight in the filled states can be too high.", "The f shell of La is empty in the free atom, so its count is mixed in from other states, and its weight in the filled states depends much on the projection.", "r²SCAN puts the empty f levels of La too low, so their share of the lowest empty states can be too high.", "The remaining notes are on the crystal's structure and ground state.", "The gap in r²SCAN+rVV10 is typically 20 to 30% too narrow, by our tests."], "values": {"filled_shells": {"N 2p": {"electrons_per_atom": 3.0, "centre_eV": -6.39, "lower_mark_eV": -9.8, "upper_mark_eV": -3.1}, "H 1s": {"electrons_per_atom": 0.5, "centre_eV": -5.61, "lower_mark_eV": -8.9, "upper_mark_eV": -2.8}, "La 5d": {"electrons_per_atom": 1.1, "centre_eV": -3.23, "lower_mark_eV": -6.0, "upper_mark_eV": -1.0}, "La 4f": {"electrons_per_atom": 0.2, "centre_eV": -2.05, "lower_mark_eV": -5.0, "upper_mark_eV": -0.4}, "C 2p": {"electrons_per_atom": 3.2, "centre_eV": -4.37, "lower_mark_eV": -7.6, "upper_mark_eV": -1.0}, "P 3p": {"electrons_per_atom": 1.3, "centre_eV": -4.77, "lower_mark_eV": -8.1, "upper_mark_eV": -2.5}, "O 2p": {"electrons_per_atom": 5.0, "centre_eV": -2.65, "lower_mark_eV": -6.7, "upper_mark_eV": -0.4}, "Cl 3p": {"electrons_per_atom": 5.6, "centre_eV": -0.59, "lower_mark_eV": -1.9, "upper_mark_eV": -0.3}}, "shares_within_0.3_eV_of_the_valence_band_top_percent": {"O 2p": 78, "Cl 3p": 16, "C 2p": 3, "the rest": 2}, "shares_within_0.3_eV_of_the_conduction_band_bottom_percent": {"La 4f": 95, "La 5d": 1, "O 2p": 1, "H 1s": 1, "P 3p": 1, "the rest": 1}, "shares_of_the_highest_filled_state_percent": {"O 2p": 88, "Cl 3p": 10, "C 2p": 1, "the rest": 1}, "shares_of_the_lowest_empty_state_percent": {"H 1s": 28, "La 4f": 26, "O 2p": 2, "C 2p": 1, "P 3p": 1, "La 5d": 1, "the rest": 40}}, "structure": {"cell": {"a": 11.253, "b": 17.229, "c": 8.625, "beta": 114.84}, "sites": [["N", "4a", 0.0019, 0.1557, 0.0007], ["H", "4a", 0.0462, 0.1993, 0.089], ["H", "4a", 0.0651, 0.0704, 0.1915], ["H", "4a", 0.0527, 0.0843, 0.8384], ["H", "4a", 0.0715, 0.4206, 0.7055], ["H", "4a", 0.0557, 0.4699, 0.3494], ["H", "4a", 0.0306, 0.428, 0.1779], ["H", "4a", 0.0908, 0.1035, 0.5049], ["H", "4a", 0.1794, 0.1001, 0.0446], ["H", "4a", 0.1771, 0.3207, 0.986], ["H", "4a", 0.2181, 0.091, 0.6692], ["H", "4a", 0.2553, 0.0384, 0.4689], ["H", "4a", 0.2888, 0.5046, 0.682], ["H", "4a", 0.3494, 0.1013, 0.3538], ["H", "4a", 0.3041, 0.355, 0.3216], ["H", "4a", 0.3728, 0.0117, 0.9701], ["H", "4a", 0.4048, 0.3028, 0.2465], ["H", "4a", 0.4278, 0.4558, 0.5038], ["H", "4a", 0.4428, 0.1202, 0.1718], ["La", "4a", 0.0194, 0.2966, 0.4153], ["C", "4a", 0.0999, 0.1278, 0.9373], ["C", "4a", 0.3817, 0.312, 0.3554], ["C", "4a", 0.4715, 0.4089, 0.5953], ["P", "4a", 0.1693, 0.2065, 0.8599], ["P", "4a", 0.3272, 0.2211, 0.4136], ["P", "4a", 0.3659, 0.3877, 0.7039], ["O", "4a", 0.0065, 0.4277, 0.274], ["O", "4a", 0.0698, 0.2401, 0.6963], ["O", "4a", 0.1579, 0.0651, 0.5659], ["O", "4a", 0.18, 0.2227, 0.3504], ["O", "4a", 0.205, 0.266, 0.0122], ["O", "4a", 0.234, 0.3606, 0.578], ["O", "4a", 0.2905, 0.1724, 0.8551], ["O", "4a", 0.3062, 0.0255, 0.4022], ["O", "4a", 0.3577, 0.4726, 0.7705], ["O", "4a", 0.3641, 0.1554, 0.3128], ["O", "4a", 0.4092, 0.2126, 0.6026], ["O", "4a", 0.439, 0.3392, 0.8601], ["O", "4a", 0.4891, 0.0941, 0.1128], ["Cl", "4a", 0.1447, 0.4347, 0.0123]], "relaxed_in": "r²SCAN+rVV10", "starting_structure": "a measured one from the Crystallography Open Database"}, "ground_state": {"method": "r²SCAN+rVV10", "program": "our DFT code", "energy_above_hull_meV_per_atom": 104, "magnetic_order": "none"}, "run_times": {"this_property": ["Our DFT code, r²SCAN+rVV10 single point with density of states (80 atoms, 36 k-points, 7×7×7 k-mesh for the density of states): 8.3 min on 16 vCPUs (AMD EPYC)."]}}